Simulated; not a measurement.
{"formula": "Sc4RhPt2Zn", "space_group": "R-3m", "property": "electric field gradients and quadrupole couplings", "method": {"name": "r²SCAN", "program": "dft", "known_error": "These runs use's own PAW data, which differ from the ground state's."}, "notes": ["The gradients are for atoms at rest. Vzz is the tensor's principal value of largest size. A coupling is the size of eQVzz/h, for the isotope's tabulated quadrupole moment Q (Stone, IAEA, INDC(NDS)-0833, 2021). A site's number counts its element's sites in the structure's order.", "Spin–orbit coupling is left out, which can move the gradients at and beside Pt. In our tests it moved some heavy elements' by next to nothing, and Bi's in Bi₂Se₃ by over half.", "We haven't compared a gradient at Pt with measurement, so the known error doesn't cover it."], "caution": "Some of these results are doubtful; see the notes after them.", "values": {"sites": {"Sc1": {"Vzz_1e21_V_per_m2": -1.04, "asymmetry": 0.0, "isotope": "45Sc", "quadrupole_coupling_size_MHz": 5.51, "highest_NQR_line_MHz": 1.18}, "Sc2": {"Vzz_1e21_V_per_m2": 1.17, "asymmetry": 0.0, "isotope": "45Sc", "quadrupole_coupling_size_MHz": 6.22, "highest_NQR_line_MHz": 1.33}, "Rh": {"Vzz_1e21_V_per_m2": null}, "Pt": {"Vzz_1e21_V_per_m2": -0.38, "asymmetry": 0.0, "Vzz_axis": "along c (towards a neighbouring Sc)"}, "Zn": {"Vzz_1e21_V_per_m2": -0.03}}}, "structure": {"cell": {"a": 4.623, "c": 22.758}, "sites": [["Sc", "6c", 0, 0, 0.1227], ["Sc", "6c", 0, 0, 0.3731], ["Rh", "3a", 0, 0, 0], ["Pt", "6c", 0, 0, 0.2499], ["Zn", "3b", 0, 0, 0.5]], "relaxed_in": "r²SCAN", "starting_structure": "a calculated one from the Alexandria database"}, "ground_state": {"method": "r²SCAN", "program": "dft", "energy_above_hull_meV_per_atom": 9, "magnetic_order": "none"}, "notes_on_the_results": {"notes": ["In 10²¹ V/m², Vzz comes out as −0.09 (asymmetry 0.00) at Rh. That isn't given as a value, since it changes much with the k-points.", "At Pt, a coarser mesh of k-points changes the gradient by 8%.", "By Löwdin's projections in the DFT code, Pt's d orbitals hold 9.01 electrons, and dxy + dx²−y² − (dxz + dyz)/2 − dz² is 0.00, with z along the axis of Vzz. These counts move charge from anions to cations, so they compare only between sites with like neighbours, and to about 0.03 electron. A positive imbalance makes Vzz more positive, but uneven p orbitals, which aren't counted, often outweigh it.", "The gradient at Pt is what is left of large parts that cancel.", "At Sc1, Sc2 and Zn, a coarser mesh of k-points may change the gradient by up to a quarter, or by 0.04 × 10²¹ V/m² where it is small.", "At Zn the asymmetry comes out as 0.00, and 67Zn's coupling and highest NQR line as 0.082 and 0.025 MHz. Only Vzz is given as a value, and it shows only that the gradient is near zero, since in a metal so small a one may be mostly the k-mesh's noise."]}, "run_times": {"this_property": ["r²SCAN single point with electric field gradients (8 atoms, 2,916 k-points): 83 s on 4 vCPUs (Intel Xeon).", "r²SCAN single point with electric field gradients on a coarser k-mesh as a check (8 atoms, 1,372 k-points): 37 s on 4 vCPUs (Intel Xeon).", "r²SCAN single point (8 atoms, 784 k-points): 23 s on 4 vCPUs (AMD EPYC).", "Together these used 9.5 vCPU-minutes."]}}